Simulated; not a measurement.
{"material": "amorphous SiO₂/largely crystalline HfO₂ with an oxide layer of 75% Y and 25% Eu", "family": "dipole layers between amorphous silica and largely crystalline hafnia", "design": {"dopant": "Y", "codopant": "Eu", "share": 25}, "added_cations_1e14_per_cm2": {"Eu": 1.81, "Y": 5.44}, "method": "Learned potentials made this structure. NEP89 quenched the two films, and PET-MAD relaxed them, and then, with every mass set to 25 u, melted the middle of the stack at 5000 K, held it at 3200 K for 4.5 ps, cooled it to 1400 K in 9 ps and then to 100 K, and relaxed it. r²SCAN in VASP at 420 eV (PAW, Γ point, dipole correction) then relaxed it for up to 12 steps, towards 0.12 eV/Å. Atoms tagged 0 stayed where the potentials put them, and those tagged 2 moved as one body. A threshold shift is the vacuum step of a blank, which is the same stack with a layer of HfO₂, less this stack's. The learned potential is poor for open 4f shells, so it melted Y in place of Eu, and only the DFT relaxation tells the two apart. There Eu is trivalent, with its 4f electrons held in the core, so their levels are left out of the gap. Our DFT code has no PAW file of Eu, Gd or Yb with 4f in the core, so VASP calculated these cells. The undoped ones are our DFT code's.", "check_against_measurements": "This method missed its check: for six elements, differences between mean shifts were 0.32 V off, where 0.25 was allowed and predicting no change gives 0.44. That supports a large change's direction, and not its size. The other quantities are unchecked. No measured shift was compared for Eu. Measured with Y alone, in other stacks: −0.14 V for 0.1 nm of its oxide, and −0.22 V for 0.7 nm (Zheng et al., IEEE Transactions on Electron Devices, 2022).", "limits": "There is no silicon channel, gate metal or fixed charge, and the layer was put at the interface by hand. The potentials have no explicit long-range electrostatics. PET-MAD's energies favour large dipoles more than r²SCAN's do, so it probably exaggerates differences between layers. The slab's free faces can set its gap. The melt's height is fixed by an assumed volume for each oxide, which the added thickness mostly repeats.", "note": "This is one small glass. Its step scatters from glass to glass by 0.6 to 1.2 V, depending on the layer, so only the mean of many is a prediction. A state's shares are of its weight inside VASP's PAW spheres, and another division would give other shares.", "zero_of_the_shifts": "The blank only adds HfO₂ to HfO₂, which should shift nothing, yet its vacuum step lies 0.26 ± 0.05 V from that of the stack with no layer, for an unknown cause. So the zero of these shifts is unsure by about that much, and those from the blank were mostly more negative than the measured ones.", "threshold_shift_of_all_cells_V": {"mean": -0.601, "standard_error": 0.073, "cells": 128, "mean_from_the_stack_with_no_layer": -0.336}, "r2SCAN": {"vacuum_step_hafnia_less_silica_eV": 0.313, "slab_gap_eV": 3.631, "highest_filled_state_shares": {"O": 0.91, "Si": 0.0, "Hf": 0.05, "Y": 0.02, "Eu": 0.02}, "lowest_empty_state_shares": {"O": 0.51, "Si": 0.37, "Hf": 0.02, "Y": 0.06, "Eu": 0.04}, "threshold_shift_V": -1.897, "largest_force_left_eV_per_angstrom": 0.429, "dopants": {"Eu": {"effective_coordination_number": 5.46, "oxygen_bond_angstrom": 2.294, "share_of_its_oxygens_on_Si": 0.58, "share_of_its_oxygens_on_Hf": 0.5}, "Y": {"effective_coordination_number": 5.32, "oxygen_bond_angstrom": 2.269, "share_of_its_oxygens_on_Si": 0.37, "share_of_its_oxygens_on_Hf": 0.73}}, "Si_O_Si_bridges": 41, "oxygens_on_one_Si": 14, "O_O_bonds": 0}, "structure_from_the_learned_potentials": {"cell_angstrom": [10.5, 10.5, 29.0], "elements": "O O Si O O O O Si O O O Si O O O Si O Si Si O O O O O O O Si O Si Si O O O Si O O Si O Si O Si O O O O Si O O Si O Si O O O O Si O O Si O O Si Si O O Si Si O Si Si O O O Hf O Hf O Hf Hf Hf Hf Hf O O O O O Hf O O O O O O O Hf O Hf O Hf O Hf O O Hf O Hf O Hf O O O Hf O O O O Hf O O O O O Hf O Hf Hf O O O Hf O Hf O O O O Hf O Hf O O O O O O Y Eu Y Y O Y O O O O O O O Eu Y Y O O", "tags": "01110110011110011111010011011001010100000110011000001100011110110000110111122212122222121112121122212221112212111122212212121121121111112222212111111111111111111111", "positions_angstrom": [[8.967, 6.445, 8.181], [10.297, 8.697, 12.556], [0.017, 0.233, 14.957], [4.951, 6.57, 9.919], [9.405, 0.626, 8.067], [1.33, 6.839, 13.776], [9.221, 4.875, 10.295], [9.169, 3.607, 6.312], [5.308, 5.463, 5.354], [3.93, 4.874, 11.751], [7.015, 0.759, 12.902], [8.068, 5.768, 11.058], [3.48, 8.077, 11.949], [7.286, 8.563, 7.945], [1.901, 3.538, 7.594], [0.427, 10.171, 12.158], [8.113, 0.4, 10.396], [2.064, 4.388, 8.938], [9.419, 10.459, 9.557], [2.838, 9.55, 9.747], [4.008, 9.13, 7.434], [3.674, 4.613, 9.006], [6.119, 5.39, 7.786], [0.86, 5.498, 8.855], [4.578, 10.449, 11.515], [8.58, 2.588, 12.067], [3.455, 10.267, 8.43], [6.315, 1.085, 15.604], [3.213, 9.496, 11.326], [6.698, 5.622, 6.234], [3.082, 10.198, 5.272], [0.091, 0.227, 10.665], [2.336, 0.606, 7.606], [7.549, 1.45, 11.522], [7.866, 4.524, 5.887], [10.428, 0.667, 13.364], [9.377, 0.523, 6.44], [7.292, 7.122, 5.879], [1.704, 3.716, 5.992], [3.676, 7.601, 5.138], [1.979, 0.696, 6.011], [2.04, 10.189, 12.211], [6.625, 5.016, 11.091], [3.804, 6.419, 7.318], [4.608, 0.813, 8.952], [2.874, 3.609, 11.607], [6.215, 1.996, 10.744], [8.884, 2.026, 5.988], [8.414, 7.812, 8.856], [9.402, 3.874, 7.898], [4.685, 5.792, 8.509], [0.396, 0.261, 5.863], [1.74, 3.763, 10.399], [1.951, 3.579, 12.889], [2.661, 4.949, 5.429], [9.754, 5.168, 8.802], [0.123, 4.007, 5.63], [7.032, 4.308, 14.701], [4.932, 1.432, 16.439], [5.502, 6.618, 12.764], [7.867, 7.206, 10.297], [7.172, 8.71, 6.311], [0.131, 7.883, 13.973], [3.679, 2.295, 11.115], [8.358, 9.813, 5.942], [4.127, 9.036, 5.817], [3.829, 6.07, 5.736], [2.122, 2.226, 5.435], [5.219, 5.813, 11.371], [4.793, 1.296, 10.53], [5.762, 9.239, 5.645], [9.548, 8.872, 9.239], [3.614, 8.904, 15.017], [6.96, 4.46, 16.719], [3.308, 6.79, 19.466], [3.864, 9.386, 22.327], [0.363, 5.505, 23.807], [2.112, 1.55, 23.43], [5.54, 10.251, 19.403], [7.36, 4.142, 22.337], [5.473, 6.42, 19.732], [2.113, 6.802, 23.435], [9.103, 5.552, 21.855], [7.365, 7.95, 23.862], [9.1, 0.302, 21.844], [0.362, 7.948, 23.857], [2.068, 10.373, 18.394], [0.362, 4.139, 22.332], [8.712, 5.317, 17.381], [4.38, 0.234, 17.441], [7.418, 3.843, 20.262], [5.615, 8.272, 22.046], [0.594, 9.186, 14.951], [2.111, 5.551, 21.851], [10.371, 6.742, 19.014], [2.626, 10.085, 16.394], [7.36, 2.697, 23.859], [7.362, 9.388, 22.327], [9.109, 3.026, 22.043], [9.091, 1.799, 20.091], [9.112, 8.272, 22.043], [0.361, 9.387, 22.328], [7.357, 0.255, 23.801], [0.502, 9.077, 20.256], [7.998, 0.904, 17.336], [9.495, 7.147, 14.879], [9.108, 1.552, 23.429], [5.611, 3.026, 22.045], [2.228, 1.376, 19.694], [5.614, 5.554, 21.853], [4.041, 4.242, 20.21], [4.32, 1.536, 19.787], [10.421, 6.868, 16.999], [7.551, 6.636, 19.787], [3.864, 0.252, 23.8], [2.114, 3.023, 22.04], [0.363, 2.695, 23.852], [8.993, 5.125, 19.508], [5.61, 0.303, 21.841], [3.863, 7.947, 23.857], [9.275, 0.3, 18.699], [2.113, 8.272, 22.043], [7.184, 9.478, 20.287], [5.614, 6.801, 23.44], [6.71, 9.982, 17.639], [6.794, 8.113, 16.895], [5.61, 1.548, 23.43], [1.119, 0.95, 15.903], [5.522, 8.018, 18.52], [0.354, 0.255, 23.8], [5.563, 3.099, 19.445], [1.939, 2.84, 18.407], [2.149, 8.474, 19.323], [9.959, 3.348, 14.616], [9.398, 3.123, 18.673], [8.111, 2.763, 16.572], [7.359, 5.505, 23.817], [9.111, 6.803, 23.439], [3.859, 2.695, 23.859], [3.862, 4.139, 22.334], [2.109, 0.3, 21.847], [6.917, 1.504, 19.155], [3.862, 5.505, 23.809], [3.798, 9.411, 20.175], [1.018, 5.193, 17.08], [9.052, 0.479, 15.572], [0.16, 3.23, 16.81], [3.435, 7.123, 13.796], [7.311, 6.479, 14.131], [8.999, 8.556, 19.531], [3.82, 1.117, 15.277], [5.399, 10.203, 14.071], [1.591, 8.161, 17.306], [8.725, 8.116, 17.348], [5.828, 4.953, 18.438], [5.29, 2.812, 17.252], [6.331, 6.305, 16.135], [8.724, 5.81, 12.526], [6.594, 8.611, 14.922], [7.987, 2.332, 14.366], [2.065, 4.941, 19.292], [10.322, 3.981, 12.665], [0.443, 1.658, 20.464], [0.243, 4.467, 20.308]]}, "structure_after_r2SCAN": {"cell_angstrom": [10.5, 10.5, 29.0], "elements": "O O Si O O O O Si O O O Si O O O Si O Si Si O O O O O O O Si O Si Si O O O Si O O Si O Si O Si O O O O Si O O Si O Si O O O O Si O O Si O O Si Si O O Si Si O Si Si O O O Hf O Hf O Hf Hf Hf Hf Hf O O O O O Hf O O O O O O O Hf O Hf O Hf O Hf O O Hf O Hf O Hf O O O Hf O O O O Hf O O O O O Hf O Hf Hf O O O Hf O Hf O O O O Hf O Hf O O O O O O Y Eu Y Y O Y O O O O O O O Eu Y Y O O", "tags": "01110110011110011111010011011001010100000110011000001100011110110000110111122212122222121112121122212221112212111122212212121121121111112222212111111111111111111111", "positions_angstrom": [[8.967, 6.445, 8.181], [10.495, 8.896, 12.451], [-0.216, 0.638, 14.737], [4.911, 6.631, 9.878], [9.405, 0.626, 8.067], [1.57, 7.242, 13.952], [9.218, 4.885, 10.285], [9.169, 3.607, 6.312], [5.308, 5.463, 5.354], [3.921, 4.994, 11.746], [6.881, 0.914, 12.718], [8.029, 5.758, 11.03], [3.72, 8.455, 12.287], [7.286, 8.563, 7.945], [1.901, 3.538, 7.594], [0.515, 10.392, 12.032], [8.15, 0.256, 10.407], [2.065, 4.388, 8.943], [9.456, 10.427, 9.523], [2.913, 9.513, 9.772], [4.008, 9.13, 7.434], [3.676, 4.611, 8.99], [6.119, 5.39, 7.786], [0.86, 5.498, 8.855], [4.634, 10.636, 11.44], [8.582, 2.621, 11.802], [3.455, 10.267, 8.43], [5.93, 1.356, 15.284], [3.296, 9.649, 11.354], [6.698, 5.622, 6.234], [3.082, 10.198, 5.272], [0.183, 0.325, 10.5], [2.336, 0.606, 7.606], [7.56, 1.458, 11.348], [7.866, 4.524, 5.887], [10.385, 0.953, 13.112], [9.377, 0.523, 6.44], [7.292, 7.122, 5.879], [1.704, 3.716, 5.992], [3.676, 7.601, 5.138], [1.979, 0.696, 6.011], [2.12, 10.49, 12.106], [6.584, 5.009, 10.967], [3.804, 6.419, 7.318], [4.608, 0.813, 8.952], [2.915, 3.7, 11.624], [6.329, 2.042, 10.445], [8.884, 2.026, 5.988], [8.414, 7.812, 8.856], [9.402, 3.874, 7.898], [4.685, 5.792, 8.509], [0.396, 0.261, 5.863], [1.76, 3.775, 10.408], [1.964, 3.629, 12.883], [2.661, 4.949, 5.429], [9.754, 5.168, 8.802], [0.123, 4.007, 5.63], [6.708, 4.687, 14.395], [4.537, 1.784, 16.061], [5.621, 6.756, 12.607], [7.86, 7.216, 10.286], [7.172, 8.71, 6.311], [0.313, 8.206, 13.937], [3.825, 2.48, 11.081], [8.358, 9.813, 5.942], [4.127, 9.036, 5.817], [3.829, 6.07, 5.736], [2.122, 2.226, 5.435], [5.231, 5.879, 11.326], [4.854, 1.434, 10.438], [5.762, 9.239, 5.645], [9.593, 8.844, 9.189], [3.57, 9.183, 15.177], [6.393, 4.732, 16.386], [2.815, 7.033, 19.18], [3.351, 9.592, 21.925], [-0.151, 5.711, 23.404], [1.598, 1.756, 23.028], [5.057, 10.526, 19.046], [6.846, 4.348, 21.935], [4.943, 6.67, 19.432], [1.599, 7.008, 23.033], [8.589, 5.758, 21.453], [6.851, 8.156, 23.459], [8.587, 0.507, 21.441], [-0.151, 8.154, 23.455], [1.651, 10.546, 17.985], [-0.152, 4.345, 21.93], [8.085, 5.593, 17.043], [3.981, 0.705, 17.169], [6.863, 4.086, 19.882], [5.102, 8.478, 21.644], [0.563, 9.647, 14.82], [1.598, 5.757, 21.449], [9.742, 6.925, 18.758], [2.338, 10.506, 16.078], [6.846, 2.903, 23.457], [6.848, 9.594, 21.925], [8.595, 3.232, 21.641], [8.651, 1.965, 19.723], [8.598, 8.478, 21.641], [-0.153, 9.593, 21.926], [6.843, 0.461, 23.399], [-0.01, 9.313, 19.868], [7.491, 1.16, 16.969], [9.537, 7.487, 14.658], [8.594, 1.757, 23.027], [5.097, 3.231, 21.643], [1.81, 1.499, 19.375], [5.1, 5.76, 21.451], [3.564, 4.5, 19.844], [3.843, 1.824, 19.488], [9.948, 7.027, 16.762], [7.006, 6.875, 19.451], [3.35, 0.458, 23.398], [1.6, 3.228, 21.638], [-0.151, 2.901, 23.45], [8.459, 5.349, 19.175], [5.096, 0.508, 21.439], [3.349, 8.153, 23.455], [8.755, 0.506, 18.319], [1.599, 8.478, 21.641], [6.695, 9.752, 19.904], [5.1, 7.007, 23.037], [6.236, 10.188, 17.228], [6.211, 8.315, 16.628], [5.096, 1.754, 23.028], [0.815, 1.434, 15.685], [4.979, 8.307, 18.248], [-0.16, 0.46, 23.398], [5.068, 3.37, 19.081], [1.53, 3.017, 18.149], [1.655, 8.682, 18.998], [9.7, 3.517, 14.408], [8.874, 3.337, 18.343], [7.55, 3.047, 16.282], [6.845, 5.711, 23.415], [8.597, 7.008, 23.037], [3.345, 2.9, 23.457], [3.349, 4.345, 21.932], [1.596, 0.505, 21.445], [6.375, 1.75, 18.708], [3.348, 5.71, 23.407], [3.27, 9.733, 19.8], [0.497, 5.344, 16.89], [8.778, 0.799, 15.284], [-0.193, 3.346, 16.624], [3.758, 7.253, 14.152], [7.335, 6.781, 14.007], [8.475, 8.776, 19.139], [3.441, 1.41, 14.909], [5.162, 10.372, 13.779], [1.007, 8.2, 17.137], [8.15, 8.234, 16.952], [5.3, 5.257, 18.096], [4.831, 3.202, 16.81], [5.564, 6.572, 15.687], [8.665, 5.809, 12.495], [6.327, 8.779, 14.588], [7.635, 2.697, 14.07], [1.572, 5.154, 19.007], [10.32, 3.891, 12.478], [-0.016, 1.836, 20.048], [-0.283, 4.647, 19.937]]}, "run_times": ["melt and quench of 2 cells with the learned potential PET-MAD, 64 runs (164 atoms): 2,312 to 5,777 s each on 4 vCPUs (AMD EPYC, Intel Xeon).", "r²SCAN relaxation in VASP, 128 runs (164 atoms): 1,114 to 4,416 s each on 16 vCPUs (AMD EPYC, Intel Xeon).", "HSE06 single point in VASP, 4 runs (164 atoms): 1,417 to 2,151 s each on 16 vCPUs (AMD EPYC)."]}